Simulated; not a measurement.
{"formula": "Sc2Se2S", "space_group": "C2/m", "property": "point defect", "of": {"defect": "Fe on Sc's site", "site": ["Sc", "4g", 0, 0.3376, 0]}, "method": {"name": "r²SCAN supercell at one k-point, searched from several starting structures in PBEsol, corrected for its size, and set against HSE06's band edges", "program": "VASP 6.6.1, with our DFT code for the band edges and the permittivity, and pydefect 0.10.1 for the correction", "known_error": "Twenty-nine levels of Ti to Cu, nearly all in tetrahedral semiconductors, were 0.2 eV from measured ones on average, but both in gaps of over 3.5 eV were 0.8 too high; formation energies were 0.5 eV off for Schottky and Frenkel pairs, nearly all in halides, and a like calculation of neutral oxygen vacancies was 0.8 eV off."}, "notes": ["Where Fe has a partly filled d or f shell, its levels are less sure, since r²SCAN misplaces such a shell."], "caution": "Some of these results are doubtful; see the notes after them.", "values": {"host_band_gap_eV": 1.53, "stable_charges": [1, 0, -1], "transition_levels": [{"charges": "+1/0", "above_valence_band_eV": 0.01, "below_conduction_band_eV": 1.51}, {"charges": "0/-1", "above_valence_band_eV": 0.89, "below_conduction_band_eV": 0.64}], "formation_energy_with_fermi_level_at_valence_band_top_eV": {"+1": 0.68, "0": 0.69, "-1": 1.58, "-2": 3.2}, "formation_energy_with_fermi_level_in_mid_gap_eV": 0.69, "growth_for_these_energies": {"favours_the_defect": "most", "chemical_potentials_from_elements_at_0_K_eV": {"Fe": -0.96, "Sc": -4.92}, "in_equilibrium_with": ["the phases into which the crystal would decompose, in its place", "elemental Se", "solid Sc₂Se₃ from the Materials Project", "solid Fe₄Se₅ from our own calculations"]}, "unpaired_electrons": {"+1": 4, "0": 5, "-1": 4}, "capture_of_a_carrier": {"charge_before": -1, "captures": "hole", "zero_phonon_line_eV": 0.89, "relaxation_energy_eV": 0.34, "mean_phonon_energy_meV": 29, "huang_rhys_factor": 11.6, "classical_barrier_to_nonradiative_capture_eV": 0.23, "emission_peak_if_radiative_eV": 0.55, "emission_width_at_300_K_eV": 0.33}}, "structure": {"cell": {"a": 6.524, "b": 11.458, "c": 6.487, "beta": 107.19}, "sites": [["Sc", "2a", 0, 0, 0], ["Sc", "2d", 0, 0.5, 0.5], ["Sc", "4g", 0, 0.3376, 0], ["Se", "8j", 0.2422, 0.164, 0.252], ["S", "4i", 0.2746, 0, 0.7685]], "relaxed_in": "r²SCAN", "starting_structure": "a calculated one, made by putting other elements into a structure from the Materials Project or the Crystallography Open Database and relaxing it with the learned potential PET-OMat"}, "ground_state": {"method": "r²SCAN", "program": "our DFT code", "energy_above_hull_meV_per_atom": 8, "magnetic_order": "none"}, "notes_on_the_results": {"notes": ["Charges from +3 to −3 were calculated, in a supercell of 50 atoms whose images lie 10.5 Å apart. There, at one mean-value k-point, away from Γ, VASP relaxed 38 defect structures with PBEsol, and then, with r²SCAN, the best at each charge that the defect held. A relaxation stops, often at its first step in the second functional, once it is predicted to gain under 4 meV more in the first or 8 meV in the second, and that gain is counted. One that runs out of steps may have up to 50 meV left. The size correction (after Kumagai and Oba) uses a static permittivity of 21 to 25 by axis. Of three sites it is on the one that is lowest at a charge of −1, by 0.19 and 0.76 eV in PBEsol. Its other charges were started only there, and on another site its levels may differ.", "Aligned by the mean electrostatic potential, HSE06's valence-band top lies 0.23 eV below r²SCAN's, and its conduction-band bottom 0.28 eV above r²SCAN's, whose gap is 1.02 eV with the supercell's settings. Unless it is said below, a deep level stays put while those edges move, so its depth changes by that edge's shift.", "At a charge of −1, with four unpaired electrons and 89% of the atoms' spin on one Fe, it has 2 S at 2.33 to 2.35 Å and 2 Se at 2.53 to 2.57 Å, where Sc had 2 S at 2.56 Å and 4 Se at 2.67 to 2.76 Å (of which 2 Se are now 3.17 to 3.24 Å away), and lies 0.5 Å off the site. At a charge of 0, with five unpaired electrons and 83% of the atoms' spin on one Fe, it has 2 S at 2.30 Å and 2 Se at 2.49 Å, where Sc had 2 S at 2.56 Å and 4 Se at 2.67 to 2.76 Å (of which 2 Se are now 3.16 to 3.21 Å away), and lies 0.5 Å off the site. At a charge of +1, with four unpaired electrons and 89% of the atoms' spin on one Fe, it has 2 S at 2.26 to 2.29 Å and 2 Se at 2.42 Å, where Sc had 2 S at 2.56 Å and 4 Se at 2.67 to 2.76 Å (of which 2 Se are now 2.98 to 3.20 Å away), and lies 0.4 Å off the site.", "These energies put the crystal 8 meV per atom above its competing phases of other formulas, which is within the functional's error, so it is taken as level with them, which narrows the chemical potentials' range or fixes them.", "At a charge of −1 the defect can capture a hole from the valence-band top, which frees 0.89 eV. The atoms then move, by 1.7 amu^½ Å in mass-weighted distance, and give 0.34 eV to phonons, so the emission peaks at 0.55 eV. Of that relaxation, 0.14 eV is the correction for the cell's size, mostly for the ions' polarisation beyond it. The motion and its forces are only those within the cell. By the forces that set off that motion, the phonons' mean energy is 29 meV, and so the Huang–Rhys factor is 12. That makes the band 0.23 eV wide at half its height in the cold, and 0.33 eV at 300 K. The two states' parabolas cross 0.23 eV up, which is the classical barrier to capture without light. Any error in HSE06's gap passes into these energies. Stiff modes rule the phonons' mean energy, so the Huang–Rhys factor is a lower bound. This isn't the light of a transition within Fe's own d or f shells, which wasn't calculated. In our tests in GaN, this method's emission peaks were 0.15 to 0.9 eV too low.", "The level (+1/0) lies inside r²SCAN's own valence band, and would leave the gap if it moved with that edge to HSE06's. The level (+1/0) lies so near the valence-band top that the charge +1 may not be stable. Only the nearest neighbours are listed, so longer bonds may be left out.", "The remaining notes are on the crystal's structure and ground state.", "At its size, the gap in r²SCAN is typically 20 to 40% too narrow, by our tests, and can be under half the real one."]}, "run_times": {"this_property": ["Our DFT code, r²SCAN single point (10 atoms, 36 k-points): 5 s on 4 vCPUs (AMD EPYC 9R45).", "Our DFT code, HSE06 single point with band energies (10 atoms, 80 k-points, bands at 2 k-points): 2.6 min on 16 vCPUs (Intel Xeon).", "Our DFT code, r²SCAN single point with band energies (10 atoms, 100 k-points, bands at 4 k-points): 13 s on 4 vCPUs (Intel Xeon 6975P-C).", "Our DFT code, r²SCAN DFPT Γ-point phonons, permittivity and Born charges with their ground state (10 atoms, 80 k-points, further k-points of its own for the field's response): 3.5 min on 4 vCPUs (Intel Xeon Gold 6455B).", "pydefect, finite-size charge corrections, 40 runs: 2 to 4 s each on 4 vCPUs, summing to 1.9 min.", "Its runs, timed or not, include those on the perfect crystal, and any on an element, but not those behind its hull of competing phases."]}}